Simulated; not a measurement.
{"formula": "CsB3O5", "space_group": "P2_12_12_1", "property": "lattice thermal conductivity", "of": {"temperature_K": 300}, "method": {"name": "the phonons' Boltzmann equation with three-phonon, four-phonon and isotope scattering, and wave-like tunnelling between branches, on forces from r²SCAN", "program": "The DFT code, and phono3py 4.13, with our own scripts for the force constants, the four-phonon rates and the isotopes' scattering", "known_error": "In our test of r²SCAN near 300 K on 44 crystals that are bonded in three dimensions, it lay typically 13% above single crystals' measured values and 50% above polycrystals', and one in ten was off by a factor of 2. Our first tests had four-phonon rates from the quartic constants alone. With this record's method, on r²SCAN's or r²SCAN+rVV10's forces from the DFT code, 68 crystals' conductivities near 300 K lay a median of 12% above their measured values, and missed them by a factor of 1.3 on average. Most of those have no molecular ion."}, "notes": ["The conductivity is a mean over directions, for the perfect lattice as it is at 0 K, whether or not that survives to this temperature.", "The force constants were fitted to the forces in 70 randomly displaced supercells, with Born charges found by perturbation theory with r²SCAN.", "The strongest bonds set the cubic forces' share, which says little of a loosely held atom.", "The carriers' medians are weighted by the heat that each mode carries, and that of the free path needn't be the product of the other two. These medians follow whichever modes still carry the heat, so more scattering can raise them.", "Branches are counted from the lowest at each wavevector.", "The phonons' mesh has 175 wavevectors, and a listed mode's share of the heat is that of all its equivalent wavevectors together. The modes nearest Γ also stand for the longer waves that the mesh misses, so their shares, and those of the lowest frequencies, depend on the mesh.", "Tunnelling between branches is in the conductivity, and is left out of the shares of the heat and of the medians.", "Wavevectors q are in the reciprocal axes of the conventional cell.", "The remaining notes are on the crystal's structure and ground state.", "The gap in r²SCAN is typically 20 to 30% too narrow, by our tests."], "values": {"conductivity_W_per_m_K": 1.4, "conductivity_by_axis_W_per_m_K": {"a": 1.0, "b": 2.0, "c": 1.3}, "isotopically_pure_conductivity_W_per_m_K": 1.5, "conductivity_in_100_nm_grains_W_per_m_K": 1.3, "conductivity_by_axis_within_one_100_nm_grain_W_per_m_K": {"a": 0.94, "b": 1.8, "c": 1.2}, "frequency_below_which_heat_is_carried_in_100_nm_grains_cm-1": {"50%": 175, "90%": 594}, "percent_of_heat_by_the_lowest_three_branches_in_100_nm_grains": 28, "lattice_thermal_diffusivity_mm2_per_s": 0.86, "isochoric_heat_capacity_MJ_per_m3_K": 1.66, "heat_carriers": {"median_free_path_nm": null, "median_speed_km_per_s": 1.9, "median_lifetime_ps": null, "percent_of_heat_capacity_that_carries_half_the_heat": null}, "frequency_below_which_heat_is_carried_cm-1": {"50%": 139, "90%": 588}, "percent_of_heat_by_frequency_cm-1": {"0 to 100": 46, "100 to 200": 13, "200 to 300": 12, "300 to 400": 5, "400 to 500": 5, "500 to 600": 10, "600 to 700": 5, "over 700": 3}, "percent_of_heat_by_branch": {"1": 17, "2": 11, "3": 5, "4": 3, "5": 0, "6": 0, "7 to 108": 63}, "modes_that_carry_the_most_heat": [{"branch": 1, "at": "q = (1/7, 1/5, 1/5)", "equivalent_wavevectors": 8, "frequency_cm-1": 22, "speed_km_per_s": 2.4, "lifetime_ps": null, "percent_of_heat": null}, {"branch": 3, "at": "q = (0, 0, 1/5)", "equivalent_wavevectors": 2, "frequency_cm-1": 21, "speed_km_per_s": 2.8, "lifetime_ps": null, "percent_of_heat": null}, {"branch": 1, "at": "q = (1/7, 0, 1/5)", "equivalent_wavevectors": 4, "frequency_cm-1": 9, "speed_km_per_s": 1.8, "lifetime_ps": null, "percent_of_heat": null}, {"branch": 2, "at": "q = (0, 1/5, 0)", "equivalent_wavevectors": 2, "frequency_cm-1": 23, "speed_km_per_s": 2.5, "lifetime_ps": null, "percent_of_heat": null}, {"branch": 2, "at": "q = (0, 0, 1/5)", "equivalent_wavevectors": 2, "frequency_cm-1": 20, "speed_km_per_s": 2.6, "lifetime_ps": null, "percent_of_heat": null}, {"branch": 1, "at": "q = (0, 1/5, 0)", "equivalent_wavevectors": 2, "frequency_cm-1": 19, "speed_km_per_s": 2.2, "lifetime_ps": null, "percent_of_heat": null}, {"branch": 1, "at": "q = (1/7, 0, 0)", "equivalent_wavevectors": 2, "frequency_cm-1": 18, "speed_km_per_s": 2.0, "lifetime_ps": null, "percent_of_heat": null}, {"branch": 1, "at": "q = (1/7, 0, 2/5)", "equivalent_wavevectors": 4, "frequency_cm-1": 19, "speed_km_per_s": 2.5, "lifetime_ps": null, "percent_of_heat": null}], "heat_capacity_weighted_anharmonic_linewidth_percent_of_frequency": 2.9, "cubic_forces_at_classical_thermal_displacements_percent_of_harmonic": 11, "four_phonon_percent_of_heat_carrying_phonons_scattering": 5, "tunnelling_percent_of_conductivity": 21}, "structure": {"cell": {"a": 6.047, "b": 8.48, "c": 9.599}, "sites": [["Cs", "4a", 0.0072, 0.2359, 0.1326], ["B", "4a", 0.0306, 0.9255, 0.8038], ["B", "4a", 0.071, 0.1472, 0.6445], ["B", "4a", 0.2364, 0.6275, 0.033], ["O", "4a", 0.0447, 0.7697, 0.7745], ["O", "4a", 0.0891, 0.5619, 0.944], ["O", "4a", 0.1277, 0.4804, 0.6026], ["O", "4a", 0.1682, 0.03, 0.7387], ["O", "4a", 0.2502, 0.2159, 0.5608]], "relaxed_in": "r²SCAN", "starting_structure": "a measured one from the Crystallography Open Database"}, "ground_state": {"method": "r²SCAN", "program": "dft", "energy_above_hull_meV_per_atom": 0, "magnetic_order": "none"}, "notes_on_the_results": {"notes": ["The isotopes' scattering is by Tamura's formula, with each atom's density of modes from our own sum over 9,259 wavevectors, in place of phono3py's widths.", "The four-phonon rates are our own sum of the golden rule. Beside the quartic constants, their amplitude has the cubic ones in second order, which cancel much of the quartic term where stiff bonds swing.", "Resonances, which the three-phonon rates already count, are subtracted from the four-phonon ones, and a rate that then falls below zero is set to zero.", "In a piezoelectric crystal single modes' lifetimes are sensitive to the dynamical quadrupoles, which are left out. So the listed modes have no lifetimes or shares of the heat, and only the speed is given for the carriers.", "The conductivity would be 4% higher without four-phonon scattering, and unchanged in the relaxation-time approximation.", "Our own correction for the longest sound waves, which phono3py's mesh samples poorly, gives 7% of the conductivity.", "The grains' walls are taken to scatter every phonon. The conductivity in grains includes 0.31 W/(m K) of tunnelling, which was calculated again with the walls' scattering added to the modes' widths. The values by axis within one grain include tunnelling.", "Tunnelling isn't calculated again for the mean values without four-phonon scattering and with one isotope of each element, but is held at 0.31 W/(m K).", "By the fitted force constants, the lowest optical mode at Γ is 31 cm⁻¹, moving the atoms mostly along b, with 81% of its kinetic energy on Cs and 15% on O; and the lowest mode of the waves that double the cell, at q = (1/2, 0, 0), is 27 cm⁻¹, with 82% of its kinetic energy on Cs and 14% on O. Under 40 cm⁻¹ the fit can be off by tens of cm⁻¹, and can hide a weak instability. A mode can be low because its atoms are heavy, so these shares needn't show which atom is held most loosely.", "A separate calculation of its harmonic spectrum, by frozen waves, found no imaginary mode at its own wavevectors."]}, "run_times": {"this_property": ["Drawing of randomly displaced supercells: 6 s on 4 vCPUs (Intel Xeon).", "r²SCAN single point, 74 runs: from 8 s (108 atoms, 2 k-points) to 34 s (180 atoms, 4 k-points) on 16 vCPUs (AMD EPYC), summing to 21 min.", "r²SCAN DFPT permittivity and Born charges with their ground state (36 atoms, 24 k-points, further k-points of its own for the field's response): 25 s on 16 vCPUs (AMD EPYC).", "phono3py and our own script, phonon Boltzmann transport with three-phonon scattering and randomly sampled four-phonon processes, after a fit of force constants to given forces (36 atoms, 175 three-phonon q-points): 26 min on 16 vCPUs (AMD EPYC).", "Together these used 13 vCPU-hours."]}}